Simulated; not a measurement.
{"property": "capture of carriers at a defect's level", "host": "α-Al₂O₃", "formula": "Al2O3", "space_group": "R-3c", "defect": "N on a site of O next to Zn on a site of Al", "symbol": "N_O–Zn_Al", "level": "(+3/+2)", "method": "Every value is calculated by DFT, and not measured, in our plane-wave PAW DFT code. Each is under its method's name: the screened hybrid HSE06; DD-r²SCAN, which is r²SCAN with a share of 1/ε∞ = 0.322 of unscreened exact exchange; the middle-range hybrid HISS; or plain r²SCAN, whose gap is too narrow. The cell has 190 sites, on r²SCAN's lattice, with one mean-value k-point and smooth cutoffs centred on 510 eV (HSE06 and HISS) and 540 eV (DD-r²SCAN and r²SCAN). Each charge's start came from a search of many sites, shapes and spins in r²SCAN and HSE06, on an earlier build. HSE06 relaxed those starts. To find two states that a downhill path joins, one charge's structure is then given the other charge and relaxed. Each method relaxed both states at those spins, and followed each along the line through the minima, with closed shells kept unpolarised. Lower electronic states were searched for at both minima's structures, and not at the other points. The points take a looser SCF tolerance than the default, which moved a test's energy by under 0.2 meV. Where the carrier leaves its orbital on the defect, the difference of the two curves is extended as a straight line. Levels have Kumagai and Oba's correction (Phys. Rev. B 89, 195205), and count from that method's own band edges. The ions beyond the cell are added, as a second vibration that a point charge displaces, to the relaxation energies, Huang–Rhys factors, light, barriers and cross-sections. Cross-sections follow Alkauskas, Yan and Van de Walle (Phys. Rev. B 90, 075202), on each method's anharmonic curves. All take HSE06's electron–phonon coupling with the bands within 26 meV of the edge, uncorrected for the cell's charge, and a point charge's Sommerfeld factor at HSE06's harmonic mean mass. That analysis is by our own code. There is no spin–orbit coupling, dispersion term, vibrational entropy or narrowing of the gap by vibrations.", "lab_check": {"result": "This kind missed most of the marks that were set before it was compared with measurements. Only its levels passed. The figures are HSE06's, mostly for Si, Ge and GaN, and no gate oxide or silicon nitride was checked.", "levels": "Passed in HSE06 and DD-r²SCAN, and missed in the other two. 55 of 57 were found, and missed by 0.13 eV on average (10% of the gap), and by up to 0.67. DD-r²SCAN's missed by 0.13, HISS's by 0.18 and r²SCAN's by 0.28. Differences within a host missed by 0.14 eV, which is 90% of their mean size, though those over 0.2 eV had the right sign in 93% of pairs. The only three in oxides (Ga₂O₃ and ZnO) were all about 0.4 eV too shallow (34 to 71% of their depth). HSE06's gaps of GaN and AlN are 8% too narrow, and the other hybrids' 5 to 16% too wide. Oxides' gaps may be further off.", "relaxation_energies": "Missed. 20 were too large by 0.17 eV on average (53% of the measured mean), as an offset and not a factor, and the other hybrids' were larger still. In GaN about 0.07 eV of that comes from how the measured ones are defined. Changes within a host were good to 28%, and those over 0.1 eV had the right sign in 96% of pairs. Ten phonon energies were 37% too low, largely as they leave out the ions beyond the cell.", "light": "Missed. All 16 energies were too low, by 0.45 eV on average (17%; DD-r²SCAN's missed by 12% and HISS's by 11%) and by up to 1.3 in ZnO, though changes over 0.2 eV within a host all had the right sign. Ten widths in GaN were within 11% on average, but their order was unreliable.", "cross_sections": "Missed badly. 30 of 44 got a value. The 16 that release under three times their relaxation energy were off by a median factor of 10, and by up to 10⁵. The other 14 were off by a median factor of about 6,000, and by up to 10¹⁰ or more, nearly all too low, as were all 7 at attractive centres.", "barriers": "Missed. The cross-sections' own had a value for only 11, which missed by 0.02 eV on average, or as much as their size. Of the 16 classical barriers on the curves, 8 were under 0.1 eV, and the rest were 0.12 to 2.3 eV. So a high barrier or a small cross-section here doesn't show that the real capture is slow."}, "known_error": "A random sample, of 69 levels of 25 defects, was repeated in HSE06 in a cell about twice as large, at one k-point. In gaps over 2 eV the levels moved by 0.3% of the gap on average, the relaxation energies by 1.5% of their mean and the barriers by 5% of theirs. In narrower gaps those were 1.3%, 7% and 27%, the last mostly in a few cases. Cross-sections typically moved under twofold, but at worst by over 10⁵ (in Ge). By the later, fuller set of those repeats, about one in nine distances between the minima, and one in seven Huang–Rhys factors, moved by 10% or more. Searching 26 crossings in all coordinates changed their barriers by about 20% of their mean, and lowered 5 by over 0.1 eV. In a small cell, VASP's HSE06 repeated 172 sums of the two relaxation energies to 0.3% of their mean in the wider gaps, and to 0.5% in the narrower. In one more it ended in another electronic state, and was 55% higher. A barrier that rests on an extended curve is rough. Searching 61 defects again, with three times the random moves, found a lower state at 7 of their 183 stable charges (4%).", "definitions": "Q is the mass-weighted distance along the straight line from the higher charge's minimum (x = 0) to the lower's (x = 1). A charge's relaxation energy is its energy at the other's structure above its own minimum. Its phonon energy is from the cell's curvature along Q about that minimum, and its Huang–Rhys factor counts the phonons in its relaxation. A barrier on the curves is the least classical energy at which the two states meet, with the carrier at its band's edge. Tunnelling or a crossing off the line can make a real activation energy far lower, and a repulsive centre's field adds to it. Marcus's is (released − λ)²/4λ, for the mean relaxation energy λ, where the two are within twofold. A capture is inverted if it releases more than the final charge's relaxation energy. Light's energies are vertical ones, between the level and that band's edge. They're given where they lie in the gap and both charges keep the carrier on the defect, and don't show that it glows. A width is at half height, for a Gaussian. It takes one vibration along the line for all those in the cell, and so is narrower than they would give wherever soft and stiff ones both take part. A cross-section is for direct capture by many phonons alone, into one final structure, and is the coefficient over √(3kT/m), with the density-of-states mass. It leaves out capture through excited or hydrogen-like states, other vibrations, Auger capture and light, so a real one can be far larger. The carrier is taken to be in its band, though many oxides trap holes by themselves. A host's atom between the sites, with an empty site beside it, has sometimes just swung aside by about 1 Å, with its bonds whole. A small v is a vacancy.", "notes_with_values_in_HSE06_unless_they_name_another_method": ["Some of these results are doubtful; see the notes after them."], "band_gap_eV": {"HSE06": 8.11, "DD-r²SCAN": 10.15, "HISS": 9.45, "r²SCAN": 7.15}, "level_above_valence_band_eV": {"HSE06": 1.5, "DD-r²SCAN": 2.59, "HISS": 2.09, "r²SCAN": 0.68}, "distance_between_the_minima_u½Å": {"HSE06": 2.5, "DD-r²SCAN": 2.66, "HISS": 2.69, "r²SCAN": 2.3}, "longest_move_of_an_atom_Å": {"HSE06": 0.23, "DD-r²SCAN": 0.24, "HISS": 0.24, "r²SCAN": 0.22}, "part_of_each_relaxation_energy_from_ions_beyond_the_cell_eV": 0.39, "states": [{"charge": 3, "net_spin_μB": 1, "structure_in_HSE06": "One N lies between the sites, with 2 O at 1.33 to 1.34 Å and 1 Zn at 2.03 Å. One Zn lies between the sites, with 5 O at 1.88 to 2.28 Å and 1 N at 2.03 Å. A 6-fold site of Al is empty, 1.06 Å from the N and 1.31 Å from the Zn. A 4-fold site of O is empty, 1.49 Å from the N and 1.76 Å from the Zn. The two empty sites are 1.86 Å apart. Those two atoms are 2.03 Å apart. Of the host's other atoms, these have drawn apart: Al–O from 1.86 to 2.41 Å.", "relaxation_energy_eV": {"HSE06": 1.67, "DD-r²SCAN": 1.91, "HISS": 1.9, "r²SCAN": 1.33}, "phonon_energy_meV": {"HSE06": 43, "DD-r²SCAN": 44, "HISS": 43, "r²SCAN": 43}, "Huang_Rhys_factor": {"HSE06": 33.0, "DD-r²SCAN": 38.0, "HISS": 39.0, "r²SCAN": 25.0}}, {"charge": 2, "net_spin_μB": 0, "structure_in_HSE06": "One N lies between the sites, with 2 O at 1.43 to 1.47 Å, 1 Zn at 1.92 Å and 1 Al at 2.00 Å. One Zn lies between the sites, with 4 O at 1.86 to 2.39 Å and 1 N at 1.92 Å. A 6-fold site of Al is empty, 1.14 Å from the N and 1.13 Å from the Zn. A 4-fold site of O is empty, 1.38 Å from the N and 1.76 Å from the Zn. The two empty sites are 1.86 Å apart. Those two atoms are 1.92 Å apart.", "relaxation_energy_eV": {"HSE06": 1.81, "DD-r²SCAN": 1.95, "HISS": 1.94, "r²SCAN": 1.69}, "phonon_energy_meV": {"HSE06": 47, "DD-r²SCAN": 46, "HISS": 45, "r²SCAN": 47}, "Huang_Rhys_factor": {"HSE06": 34.0, "DD-r²SCAN": 37.0, "HISS": 38.0, "r²SCAN": 31.0}}], "electron_capture": {"reaction": "N_O–Zn_Al(+3) + e⁻ → N_O–Zn_Al(+2)", "centre": "attractive", "energy_released_eV": {"HSE06": 6.62, "DD-r²SCAN": 7.56, "HISS": 7.36, "r²SCAN": 6.47}, "barrier_on_the_curves_eV": {"HSE06": "over 2.5", "DD-r²SCAN": "over 2.5", "HISS": "over 2.5", "r²SCAN": "over 2.5"}, "Marcus's_barrier_eV": {"HSE06": "over 2.5", "DD-r²SCAN": "over 2.5", "HISS": "over 2.5", "r²SCAN": "over 2.5"}, "emitted_light_eV": {"HSE06": 4.8, "DD-r²SCAN": 5.61, "HISS": 5.42, "r²SCAN": 4.79}, "its_width_at_0_K_eV": {"HSE06": 0.74, "DD-r²SCAN": 0.75, "HISS": 0.75, "r²SCAN": 0.75}, "absorbed_light_that_frees_the_carrier_eV": {"DD-r²SCAN": 9.47, "HISS": 9.26}, "doubts_on_the_cross_section": "In HSE06 the capture releases over three times its relaxation energy, where one vibration gives far too little, and other routes usually take over. An attractive centre often captures much faster through its hydrogen-like states.", "direct_multiphonon_cross_section_at_300_K_cm²": {"HSE06": "under 1e-24", "DD-r²SCAN": "under 1e-24", "HISS": "under 1e-24", "r²SCAN": "under 1e-24"}, "in_HSE06": {"coupling_eV_per_u½Å": 0.09, "coupling_taken_at": "N_O–Zn_Al(+2)", "Sommerfeld_factor_at_300_K": 30.0}}, "hole_capture": {"reaction": "N_O–Zn_Al(+2) + h⁺ → N_O–Zn_Al(+3)", "centre": "repulsive", "energy_released_eV": {"HSE06": 1.5, "DD-r²SCAN": 2.59, "HISS": 2.09, "r²SCAN": 0.68}, "barrier_on_the_curves_eV": {"HSE06": 0.01, "DD-r²SCAN": 0.08, "HISS": 0.01}, "Marcus's_barrier_eV": {"HSE06": 0.01, "DD-r²SCAN": 0.06, "HISS": 0.0, "r²SCAN": 0.11}, "emitted_light_eV": {"DD-r²SCAN": 0.68, "HISS": 0.19}, "absorbed_light_that_frees_the_carrier_eV": {"HSE06": 3.31, "DD-r²SCAN": 4.54, "HISS": 4.03, "r²SCAN": 2.36}, "doubts_on_the_cross_section": "A point charge overstates the repulsion of so heavy or weakly screened a carrier.", "direct_multiphonon_cross_section_at_300_K_cm²": {"HSE06": 7.9e-20, "DD-r²SCAN": 1.8e-20, "HISS": 9.1e-20, "r²SCAN": 3e-21}, "its_range_among_the_hybrids_in_decades": 0.7, "in_HSE06": {"coupling_eV_per_u½Å": 0.033, "coupling_taken_at": "N_O–Zn_Al(+3)", "Sommerfeld_factor_at_300_K": 5.9e-06, "coefficient_at_300_K_cm³_per_s": 6.3e-13, "cross_section_cm²": {"150 K": 2.3e-21, "450 K": 3.9e-19}, "its_activation_energy_near_300_K_eV": 0.11}}, "agreement_between_methods": {"the_level_lies": {"in the gap's lower half": "HSE06, DD-r²SCAN, HISS and r²SCAN"}, "the_lower_barrier_on_the_curves_is": {"the hole's": "HSE06, DD-r²SCAN, HISS and r²SCAN"}, "the_electron's_capture_is": {"inverted": "HSE06, DD-r²SCAN, HISS and r²SCAN"}, "the_hole's_capture_is": {"not inverted": "HSE06 and r²SCAN", "inverted": "DD-r²SCAN and HISS"}, "range_of_λ_among_the_hybrids_as_percent_of_its_mean": 10}, "atoms_in_HSE06": {"orbital_that_takes_the_carrier": "By Löwdin's projections at x = 0.5 and one k-point, which can make like atoms differ, it has 55% on N1 (mostly p), 14% on O1 (mostly p) and 9% on O2 (mostly p), and 1% on the half of the atoms that is furthest from the defect.", "bonds_and_near_distances_that_change_most_Å_from_+3_to_+2": ["Al4–O1 2.414 → 2.074", "Al3–N1 2.309 → 1.995", "O8–Zn1 2.278 → 2.452", "O1–N1 1.334 → 1.472", "O6–Zn1 2.191 → 2.317", "O7–Zn1 2.268 → 2.393"], "columns": "atom | place at x = 0, in Å from the defect's middle | move to x = 1, in Å | moments at x = 0 and 1, in μB | Bader charges likewise", "nearest_atoms": ["N1 | -0.24 0.22 -0.88 | 0.09 0.18 0.05 | 0.54 0.00 | 0.15 -0.31", "Zn1 | 0.33 -0.60 0.89 | 0.04 -0.02 -0.18 | 0.04 0.00 | 1.33 1.30", "O1 | 0.71 0.73 -1.66 | 0.19 0.03 -0.13 | 0.17 0.00 | -0.95 -1.12", "O2 | -1.11 -0.43 -1.68 | 0.03 0.13 0.03 | 0.12 0.00 | -0.99 -1.09", "O3 | 2.15 -0.65 0.42 | 0.06 -0.03 0.02 | 0.01 0.00 | -1.61 -1.62", "O4 | -0.72 -2.10 0.47 | 0.00 -0.01 0.01 | 0.02 0.00 | -1.61 -1.62", "O5 | 1.06 -1.82 -1.91 | 0.00 -0.02 0.04 | 0.01 0.00 | -1.69 -1.69", "Al1 | -2.32 0.80 1.40 | 0.02 0.01 0.00 | 0.00 0.00 | 2.56 2.57", "Al2 | 0.35 2.34 1.86 | 0.01 -0.02 -0.04 | 0.00 0.00 | 2.57 2.57", "Al3 | 0.31 2.46 -0.95 | -0.04 -0.11 -0.05 | 0.02 0.00 | 2.58 2.58", "O6 | 1.10 0.77 2.42 | 0.02 -0.01 0.00 | 0.00 0.00 | -1.68 -1.69", "O7 | 1.04 -1.99 2.53 | 0.01 -0.02 0.01 | 0.00 0.00 | -1.69 -1.71", "O8 | -1.30 -0.44 2.47 | -0.01 0.00 0.02 | 0.00 0.00 | -1.69 -1.70", "O9 | 1.66 2.15 0.39 | 0.02 -0.01 0.01 | 0.00 0.00 | -1.72 -1.72", "Al4 | 2.89 0.83 -2.70 | -0.09 -0.02 0.06 | 0.01 0.00 | 2.58 2.59"]}, "curves_in_HSE06": {"columns": "x | Q in u½Å | the cell's energy in eV above its own minimum, of N_O–Zn_Al(+3) | of N_O–Zn_Al(+2). Brackets mark a point that the curve leaves out, as one charge's electrons are changing their state there or before it, and a dash one that wasn't obtained.", "points": ["-1.32 | -3.31 | 2.598 | 6.982", "-0.98 | -2.44 | 1.402 | 5.163", "-0.65 | -1.61 | 0.606 | 3.657", "-0.32 | -0.80 | 0.147 | 2.412", "0.00 | 0.00 | 0.000 | 1.420", "0.25 | 0.62 | 0.086 | 0.819", "0.50 | 1.25 | 0.337 | 0.375", "0.75 | 1.87 | 0.739 | 0.097", "1.00 | 2.50 | 1.275 | 0.000", "1.30 | 3.25 | (2.052) | 0.158", "1.58 | 3.96 | (2.759) | 0.626", "1.85 | 4.63 | – | 1.433", "2.11 | 5.28 | – | 2.643"]}, "host_crystal": {"primitive_cell_Å": ["-4.7596 0.0000 0.0000", "2.3798 -4.1219 0.0000", "-2.3798 1.3740 4.3321"], "supercell_matrix": [[-2, -3, -1], [0, 2, -1], [3, 0, -1]], "nearest_image_Å": 12.7, "means_over_directions_in_r²SCAN": {"optical_permittivity": 3.1, "static_permittivity": 10.1, "mean_longitudinal_optical_phonon_meV": 108}, "masses_of_one_band_and_valley_in_HSE06": {"electron": {"density_of_states": 0.38, "harmonic_mean": 0.38}, "hole": {"density_of_states": 2.1, "harmonic_mean": 0.9}}}, "notes_on_the_results": {"notes_with_values_in_HSE06_unless_they_name_another_method": ["In N_O–Zn_Al(+3), N has left its site.", "In N_O–Zn_Al(+3), Zn has left its site.", "The search for starts, in HSE06 or r²SCAN, met a state well under its own lowest N_O–Zn_Al(+3), at this charge or another, in which the host had rearranged further or another defect had formed. That state wasn't taken as a start.", "This N_O–Zn_Al(+2) lies 0.58 eV above the lowest that was found at that charge, and so is metastable. The level between the two charges' lowest states is at 0.92 eV from the valence band's edge.", "In N_O–Zn_Al(+2), N has left its site.", "In N_O–Zn_Al(+2), Zn has left its site.", "The search for starts, in HSE06 or r²SCAN, met a state a little under its own lowest N_O–Zn_Al(+2), at this charge or another, in which the host had rearranged further or another defect had formed. That state wasn't taken as a start."]}, "run_times": ["HSE06 relaxation and search for lower electronic states in our DFT code, 4 runs (190 atoms): 19 to 40 s each on one H100.", "HSE06 in our DFT code: both charges' relaxations, the points of both curves, and the searches for lower electronic states (190 atoms): 141 s on one H100.", "HSE06 relaxation of the perfect supercell, and band edges in the primitive cell, in our DFT code (190 atoms): 22 s on one H200.", "HSE06 electron–phonon couplings with the band edges in our DFT code (190 atoms): 108 s on one H100.", "DD-r²SCAN in our DFT code: both charges' relaxations, the points of both curves, and the searches for lower electronic states (190 atoms): 208 s on one H100.", "DD-r²SCAN relaxation of the perfect supercell, and band edges in the primitive cell, in our DFT code (190 atoms): 14 s on one H200.", "HISS in our DFT code: both charges' relaxations, the points of both curves, and the searches for lower electronic states (190 atoms): 202 s on one H100.", "HISS relaxation of the perfect supercell, and band edges in the primitive cell, in our DFT code (190 atoms): 28 s on one H200.", "r²SCAN in our DFT code: both charges' relaxations, the points of both curves, and the searches for lower electronic states (190 atoms): 738 s on 32 vCPUs (Intel Xeon 6975P-C).", "r²SCAN relaxation of the perfect supercell, and band edges in the primitive cell, in our DFT code (190 atoms): 12 s on 32 vCPUs (AMD EPYC)."]}